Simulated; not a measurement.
{"formula": "CoIr4", "space_group": "I4/m", "property": "magnetic ground state among collinear orders", "method": {"name": "r²SCAN", "program": "dft", "known_error": "On metals of V to Ni other than oxides and halides in our tests, it told rightly whether a magnet has a net moment or is an antiferromagnet in 82 of 96, made strong magnets' net moments 14% too large on average, and gave moments to 13 of 22 that have no magnetic order. Its competing phases and elements may have used one too. Put on one zero, their energies agreed within 0.13 meV per atom in nine of ten, but about one magnetic run in fifty ended in another state."}, "notes": ["The moments are spins alone, and a site's is that within a sphere whose radius is about 0.4 of its atom's shortest bond.", "The values with spin–orbit coupling rest on a further run, with no atom moved and the spins started along c. All the others leave it out.", "r²SCAN puts the magnetic metals Cr, Fe and Co too low in energy beside many of their compounds, so one that has been made can seem unstable, most of all where that element is among its competing phases.", "r²SCAN can give a metal moments that are too large, or that the real one lacks, and can choose the wrong order."], "caution": "Some of these results are doubtful; see the notes after them.", "values": {"magnetic_order": "antiferromagnetic", "kind_of_order_is_decided_in_this_method": false, "net_moment_μB_per_formula_unit": 0.0, "site_moments_μB": {"Co": [1.97, -1.97], "Ir": [0.13, -0.13, 0.08, -0.08]}, "with_spin_orbit": {"sizes_of_spin_moments_μB": {"Co": 1.94}}, "without_it_on_the_same_k_points": {"sizes_of_spin_moments_μB": {"Co": 1.97}}, "list_of_orders": [{"order": "parallel spins", "energy_meV_per_magnetic_atom": 0}, {"order": "the ground state's order (spins opposed in none of the Co–Co pairs at 3.80 Å, 1/4 at 4.64 Å and half at 5.99 Å)", "energy_meV_per_magnetic_atom": 3.8}, {"order": "spins opposed in none of the Co–Co pairs at 3.80 Å, half at 4.64 Å and all at 5.99 Å", "energy_meV_per_magnetic_atom": 32}, {"order": "spins opposed in all of the Co–Co pairs at 3.80 Å, half at 4.64 Å and all at 5.99 Å", "energy_meV_per_magnetic_atom": 38}]}, "structure": {"cell": {"a": 5.992, "c": 3.801}, "sites": [["Co", "2a", 0, 0, 0], ["Ir", "8h", 0.2015, 0.397, 0]], "relaxed_in": "r²SCAN", "starting_structure": "a calculated one from the Alexandria database"}, "ground_state": {"method": "r²SCAN", "program": "dft", "energy_above_hull_meV_per_atom": 6}, "notes_on_the_results": {"notes": ["By their coarse meshes of k-points, the list's energies can be several meV off.", "The magnetic order is undecided, since the lowest states are too close to rank with confidence. One of them has a net moment of 2.5 μB per formula unit, and the values are for another. Spins are parallel out to 3.80 Å, and opposed in 1/4 of the Co–Co pairs at 4.64 Å and in half at 5.99 Å. The spins form (110) layers 4.2 Å apart, two up and two down.", "This is the lowest state found from eight collinear starts. The list's distances and energies, per Co, are from rougher runs with fewer k-points, on the structure relaxed from parallel spins. With the two compared states relaxed and with the full k-points, this state lies 3.0 meV per Co below parallel spins. The list leaves out further states, from +48 up."]}}